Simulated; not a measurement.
{"material": "amorphous SiO₂/largely crystalline HfO₂ with an oxide layer of 50% Dy and 50% Gd", "family": "dipole layers between amorphous silica and largely crystalline hafnia", "design": {"dopant": "Dy", "codopant": "Gd", "share": 50}, "added_cations_1e14_per_cm2": {"Dy": 3.63, "Gd": 3.63}, "method": "Learned potentials made this structure. NEP89 quenched the two films, and PET-MAD relaxed them, and then, with every mass set to 25 u, melted the middle of the stack at 5000 K, held it at 3200 K for 4.5 ps, cooled it to 1400 K in 9 ps and then to 100 K, and relaxed it. r²SCAN in VASP at 420 eV (PAW, Γ point, dipole correction) then relaxed it for up to 12 steps, towards 0.12 eV/Å. Atoms tagged 0 stayed where the potentials put them, and those tagged 2 moved as one body. A threshold shift is the vacuum step of a blank, which is the same stack with a layer of HfO₂, less this stack's. The learned potential is poor for open 4f shells, so it melted Y in place of Dy, and only the DFT relaxation tells the two apart. There Dy is trivalent, with its 4f electrons held in the core, so their levels are left out of the gap. The learned potential is poor for open 4f shells, so it melted Y in place of Gd, and only the DFT relaxation tells the two apart. There Gd is trivalent, with its 4f electrons held in the core, so their levels are left out of the gap. Our DFT code has no PAW file of Eu, Gd or Yb with 4f in the core, so VASP calculated these cells. The undoped ones are our DFT code's.", "check_against_measurements": "This method missed its check: for six elements, differences between mean shifts were 0.32 V off, where 0.25 was allowed and predicting no change gives 0.44. That supports a large change's direction, and not its size. The other quantities are unchecked. Measured with Dy alone, in other stacks: about −0.25 V from a 1 nm cap, of which an unknown share reached the interface (Van Elshocht et al., Journal of Vacuum Science and Technology B 27, 209, 2009). Measured with Gd alone, in other stacks: about −0.35 V from a cap of unknown dose, though +0.11 V without the gate's silicon overlayer (Caraveo-Frescas et al., Applied Physics Letters, 2012).", "limits": "There is no silicon channel, gate metal or fixed charge, and the layer was put at the interface by hand. The potentials have no explicit long-range electrostatics. PET-MAD's energies favour large dipoles more than r²SCAN's do, so it probably exaggerates differences between layers. The slab's free faces can set its gap. The melt's height is fixed by an assumed volume for each oxide, which the added thickness mostly repeats.", "note": "This is one small glass. Its step scatters from glass to glass by 0.6 to 1.2 V, depending on the layer, so only the mean of many is a prediction. A state's shares are of its weight inside VASP's PAW spheres, and another division would give other shares.", "caution": "Some of these results are doubtful; see the notes after them.", "zero_of_the_shifts": "The blank only adds HfO₂ to HfO₂, which should shift nothing, yet its vacuum step lies 0.26 ± 0.05 V from that of the stack with no layer, for an unknown cause. So the zero of these shifts is unsure by about that much, and those from the blank were mostly more negative than the measured ones.", "threshold_shift_of_all_cells_V": {"mean": -0.397, "standard_error": 0.07, "cells": 128, "mean_from_the_stack_with_no_layer": -0.133}, "r2SCAN": {"vacuum_step_hafnia_less_silica_eV": -1.815, "slab_gap_eV": 3.871, "highest_filled_state_shares": {"Si": 0.0, "O": 0.82, "Hf": 0.0, "Dy": 0.07, "Gd": 0.1}, "lowest_empty_state_shares": {"Si": 0.0, "O": 0.15, "Hf": 0.68, "Dy": 0.06, "Gd": 0.11}, "threshold_shift_V": 0.271, "largest_force_left_eV_per_angstrom": 0.256, "dopants": {"Dy": {"effective_coordination_number": 5.4, "oxygen_bond_angstrom": 2.294, "share_of_its_oxygens_on_Si": 0.16, "share_of_its_oxygens_on_Hf": 0.84}, "Gd": {"effective_coordination_number": 4.53, "oxygen_bond_angstrom": 2.268, "share_of_its_oxygens_on_Si": 0.26, "share_of_its_oxygens_on_Hf": 0.74}}, "Si_O_Si_bridges": 44, "oxygens_on_one_Si": 8, "O_O_bonds": 0}, "structure_from_the_learned_potentials": {"cell_angstrom": [10.5, 10.5, 29.0], "elements": "Si O Si Si Si O O O O Si O O Si O O O O O Si O O Si O O Si Si O Si O Si O O O O Si O O Si O Si O O O Si Si O Si Si Si O Si O O O Si O O O O O O O O Si O O O O O Si O O Hf O Hf O O O O O O Hf O O O Hf Hf O Hf O O Hf Hf Hf O O Hf O Hf O O Hf Hf Hf O Hf O O O Hf O O Hf Hf Hf O O O O O O Hf O O Hf O O O O O O O O O O Hf O O Hf Hf O O O O O Dy O O O O O O Gd Gd O O O O Gd Dy Dy Gd O Dy", "tags": "00001001110001000001110011011001110110111000011011000011100110111100100022121212221221212222211121112112212222112212212112211122222111111211111111111111111111111111", "positions_angstrom": [[8.664, 9.329, 6.266], [10.185, 8.838, 6.205], [7.684, 6.596, 6.119], [7.259, 2.282, 8.545], [7.788, 8.836, 11.737], [2.057, 10.131, 6.187], [5.978, 1.662, 7.751], [2.948, 5.788, 11.827], [4.817, 7.549, 11.919], [2.767, 2.364, 9.132], [9.453, 3.037, 5.272], [3.985, 9.291, 7.662], [4.941, 5.082, 6.292], [10.16, 10.218, 9.55], [10.035, 4.465, 7.521], [1.264, 8.725, 8.251], [8.048, 9.364, 7.786], [1.68, 3.224, 8.318], [7.469, 8.053, 8.585], [4.154, 5.664, 15.543], [3.622, 7.322, 9.62], [2.102, 9.581, 12.507], [6.226, 5.941, 5.776], [8.746, 0.332, 5.656], [5.243, 4.357, 9.225], [4.087, 6.447, 10.949], [8.416, 2.32, 7.43], [9.167, 0.622, 10.462], [4.118, 3.199, 9.399], [5.539, 1.998, 6.205], [4.389, 0.881, 5.935], [0.154, 6.021, 12.278], [10.291, 7.535, 10.077], [7.9, 1.331, 9.733], [3.386, 0.126, 6.976], [2.163, 1.908, 10.571], [0.602, 5.011, 9.94], [2.026, 5.938, 6.14], [8.761, 10.131, 11.682], [4.914, 9.154, 11.728], [6.721, 3.668, 9.164], [6.88, 1.986, 5.282], [7.811, 8.13, 5.518], [4.512, 8.522, 8.963], [0.859, 4.606, 8.435], [10.041, 1.816, 11.164], [1.073, 1.895, 11.747], [1.22, 8.806, 6.629], [10.119, 6.044, 10.743], [5.186, 5.358, 10.474], [9.922, 4.499, 5.892], [8.8, 5.603, 5.497], [1.813, 5.718, 7.74], [5.887, 7.891, 8.445], [8.523, 7.311, 14.43], [8.706, 5.334, 10.909], [6.392, 9.502, 12.259], [4.932, 5.23, 7.896], [3.539, 5.602, 5.674], [1.629, 9.17, 10.986], [1.818, 8.451, 13.64], [0.9, 5.006, 5.376], [4.786, 9.585, 10.168], [0.611, 8.889, 9.722], [7.693, 8.232, 10.213], [8.307, 7.788, 12.879], [4.967, 3.49, 5.981], [1.839, 7.519, 5.886], [9.485, 5.974, 14.597], [8.409, 1.913, 5.858], [7.998, 6.759, 7.733], [3.024, 1.074, 8.22], [6.141, 5.41, 22.202], [7.253, 3.66, 21.912], [3.066, 10.18, 18.386], [9.974, 0.158, 21.714], [10.129, 3.174, 17.662], [7.583, 1.911, 23.726], [8.58, 1.392, 19.089], [4.774, 1.908, 23.678], [9.973, 3.653, 21.71], [3.477, 0.158, 23.301], [3.519, 6.264, 18.086], [2.005, 0.157, 21.909], [7.254, 0.163, 21.912], [0.278, 9.4, 16.351], [0.889, 1.908, 22.191], [5.579, 5.222, 19.975], [0.891, 8.908, 22.194], [2.332, 8.909, 23.723], [2.332, 1.91, 23.717], [8.729, 3.658, 23.299], [0.891, 5.406, 22.192], [10.132, 0.112, 19.479], [10.038, 7.451, 17.961], [9.286, 8.465, 15.314], [6.142, 8.912, 22.2], [1.568, 4.582, 15.261], [1.651, 7.112, 18.692], [9.293, 5.126, 19.598], [4.725, 0.161, 21.718], [5.124, 7.242, 19.364], [10.041, 4.762, 16.251], [8.728, 0.16, 23.301], [7.585, 5.409, 23.728], [5.022, 1.619, 16.85], [10.026, 1.909, 23.67], [4.775, 5.409, 23.676], [2.003, 7.158, 21.91], [6.138, 1.911, 22.201], [0.583, 8.675, 20.013], [5.164, 3.644, 17.776], [3.477, 7.157, 23.302], [3.475, 3.658, 23.301], [6.936, 0.242, 19.52], [9.972, 7.157, 21.71], [4.775, 8.908, 23.673], [7.367, 6.834, 18.946], [2.332, 5.408, 23.722], [8.071, 4.784, 16.852], [6.142, 2.102, 20.077], [8.731, 7.158, 23.302], [7.585, 8.914, 23.727], [4.074, 1.358, 18.772], [4.415, 3.292, 19.615], [1.108, 5.324, 17.577], [4.724, 7.158, 21.717], [10.027, 5.406, 23.667], [4.724, 3.658, 21.718], [2.004, 3.66, 21.905], [10.027, 8.903, 23.67], [1.174, 5.689, 20.102], [8.477, 9.257, 19.711], [5.924, 8.978, 20.082], [0.669, 1.89, 20.072], [9.208, 7.253, 19.77], [0.237, 0.644, 15.504], [7.253, 7.162, 21.917], [2.993, 4.553, 16.849], [0.524, 3.835, 19.344], [1.943, 8.221, 16.856], [9.244, 10.068, 17.41], [6.51, 0.193, 17.615], [2.61, 3.669, 18.856], [1.168, 0.023, 18.069], [1.372, 2.331, 14.763], [3.945, 10.242, 16.626], [3.359, 2.618, 16.033], [1.018, 3.138, 12.761], [7.142, 7.098, 15.28], [7.179, 4.341, 13.581], [6.649, 2.321, 15.951], [1.79, 6.151, 13.501], [9.08, 4.316, 12.802], [3.294, 8.415, 19.298], [9.757, 3.174, 15.066], [3.723, 9.876, 12.555], [1.447, 0.608, 12.768], [3.995, 7.79, 16.164], [8.774, 1.665, 16.631], [7.695, 8.314, 17.193], [7.435, 4.48, 18.897], [5.554, 7.934, 17.515], [6.39, 4.686, 15.389]]}, "structure_after_r2SCAN": {"cell_angstrom": [10.5, 10.5, 29.0], "elements": "Si O Si Si Si O O O O Si O O Si O O O O O Si O O Si O O Si Si O Si O Si O O O O Si O O Si O Si O O O Si Si O Si Si Si O Si O O O Si O O O O O O O O Si O O O O O Si O O Hf O Hf O O O O O O Hf O O O Hf Hf O Hf O O Hf Hf Hf O O Hf O Hf O O Hf Hf Hf O Hf O O O Hf O O Hf Hf Hf O O O O O O Hf O O Hf O O O O O O O O O O Hf O O Hf Hf O O O O O Dy O O O O O O Gd Gd O O O O Gd Dy Dy Gd O Dy", "tags": "00001001110001000001110011011001110110111000011011000011100110111100100022121212221221212222211121112112212222112212212112211122222111111211111111111111111111111111", "positions_angstrom": [[8.664, 9.329, 6.266], [10.185, 8.838, 6.205], [7.684, 6.596, 6.119], [7.259, 2.282, 8.545], [7.596, 9.111, 11.633], [2.057, 10.131, 6.187], [5.978, 1.662, 7.751], [2.946, 5.819, 11.718], [4.832, 7.663, 11.857], [2.782, 2.368, 9.134], [9.453, 3.037, 5.272], [3.985, 9.291, 7.662], [4.941, 5.082, 6.292], [10.15, 10.26, 9.556], [10.035, 4.465, 7.521], [1.264, 8.725, 8.251], [8.048, 9.364, 7.786], [1.68, 3.224, 8.318], [7.469, 8.053, 8.585], [3.177, 6.397, 15.287], [3.64, 7.309, 9.592], [1.97, 9.65, 12.418], [6.226, 5.941, 5.776], [8.746, 0.332, 5.656], [5.255, 4.372, 9.225], [4.14, 6.485, 10.928], [8.416, 2.32, 7.43], [9.202, 0.722, 10.461], [4.125, 3.221, 9.401], [5.539, 1.998, 6.205], [4.389, 0.881, 5.935], [-0.195, 6.198, 12.229], [10.18, 7.573, 9.945], [7.895, 1.352, 9.734], [3.386, 0.126, 6.976], [2.21, 1.928, 10.586], [0.472, 5.045, 9.924], [2.026, 5.938, 6.14], [8.724, 10.26, 11.695], [4.798, 9.279, 11.673], [6.724, 3.671, 9.158], [6.88, 1.986, 5.282], [7.811, 8.13, 5.518], [4.512, 8.522, 8.963], [0.859, 4.606, 8.435], [10.098, 1.921, 11.076], [1.09, 1.977, 11.742], [1.22, 8.806, 6.629], [9.944, 6.103, 10.633], [5.248, 5.387, 10.476], [9.922, 4.499, 5.892], [8.8, 5.603, 5.497], [1.813, 5.718, 7.74], [5.887, 7.891, 8.445], [7.642, 7.988, 14.43], [8.439, 5.589, 10.656], [6.23, 9.863, 12.123], [4.932, 5.23, 7.896], [3.539, 5.602, 5.674], [1.577, 9.084, 10.948], [1.699, 8.565, 13.612], [0.9, 5.006, 5.376], [4.647, 9.657, 10.115], [0.552, 8.904, 9.676], [7.616, 8.402, 10.185], [7.774, 7.975, 12.794], [4.967, 3.49, 5.981], [1.839, 7.519, 5.886], [8.607, 6.718, 14.711], [8.409, 1.913, 5.858], [7.998, 6.759, 7.733], [3.024, 1.074, 8.22], [5.082, 6.324, 21.87], [6.193, 4.574, 21.58], [2.102, 10.962, 18.01], [8.914, 1.072, 21.382], [9.516, 3.822, 17.342], [6.524, 2.825, 23.394], [7.529, 2.43, 18.814], [3.715, 2.821, 23.346], [8.914, 4.567, 21.378], [2.417, 1.071, 22.969], [2.57, 7.081, 17.889], [0.945, 1.07, 21.577], [6.195, 1.076, 21.58], [-0.75, 10.202, 16.212], [-0.17, 2.821, 21.859], [4.7, 6.082, 19.676], [-0.168, 9.821, 21.862], [1.273, 9.822, 23.392], [1.272, 2.824, 23.385], [7.669, 4.571, 22.967], [-0.169, 6.32, 21.86], [9.132, 1.061, 19.144], [9.165, 8.416, 17.68], [8.237, 9.323, 15.135], [5.082, 9.825, 21.868], [0.669, 5.203, 15.137], [0.739, 7.995, 18.463], [8.37, 5.995, 19.145], [3.666, 1.074, 21.386], [4.175, 8.097, 18.999], [9.231, 5.423, 16.077], [7.669, 1.074, 22.969], [6.526, 6.322, 23.396], [4.049, 2.403, 16.548], [8.967, 2.822, 23.338], [3.716, 6.323, 23.344], [0.944, 8.071, 21.578], [5.079, 2.824, 21.869], [-0.421, 9.631, 19.725], [4.229, 4.486, 17.506], [2.418, 8.07, 22.97], [2.415, 4.571, 22.969], [5.952, 1.106, 19.254], [8.912, 8.07, 21.378], [3.715, 9.821, 23.342], [6.404, 7.821, 18.568], [1.272, 6.321, 23.39], [7.225, 5.022, 16.706], [5.151, 2.993, 19.779], [7.671, 8.072, 22.97], [6.525, 9.828, 23.395], [3.106, 2.154, 18.463], [3.461, 4.126, 19.308], [0.2, 6.22, 17.324], [3.664, 8.072, 21.385], [8.967, 6.319, 23.335], [3.664, 4.572, 21.386], [0.944, 4.573, 21.573], [8.967, 9.817, 23.338], [0.187, 6.575, 19.812], [7.482, 10.197, 19.387], [4.921, 9.877, 19.752], [-0.347, 2.788, 19.79], [8.214, 8.133, 19.39], [-0.696, 1.275, 15.137], [6.194, 8.075, 21.585], [2.068, 5.368, 16.675], [-0.37, 4.695, 19.056], [1.052, 9.191, 16.671], [8.271, 11.071, 17.186], [5.548, 0.999, 17.347], [1.659, 4.506, 18.616], [0.218, 0.922, 17.806], [0.531, 2.964, 14.753], [2.976, 11.132, 16.229], [2.443, 3.451, 15.878], [1.169, 3.219, 12.754], [6.216, 7.803, 15.192], [6.18, 5.276, 13.485], [5.62, 3.072, 15.572], [1.652, 6.233, 13.288], [8.128, 5.27, 12.779], [2.323, 9.277, 19.052], [8.9, 3.928, 14.71], [3.594, 9.909, 12.551], [1.272, 0.598, 12.656], [2.942, 8.668, 15.646], [7.746, 2.626, 16.274], [6.57, 9.34, 16.935], [6.564, 4.904, 18.838], [4.46, 8.856, 17.171], [5.449, 5.451, 15.326]]}, "notes_on_the_results": {"known_limit": "Where our DFT code holds a lanthanide's 4f shell in the core, it uses pslibrary's PAW files with an added f projector. That projector was set by agreement with VASP, so a repeat in VASP isn't wholly independent. "}, "run_times": ["melt and quench of 2 cells with the learned potential PET-MAD, 64 runs (164 atoms): 2,118 to 5,476 s each on 4 vCPUs (AMD EPYC, Intel Xeon).", "r²SCAN relaxation in VASP, 128 runs (164 atoms): 1,031 to 5,583 s each on 16 vCPUs (AMD EPYC, Intel Xeon).", "HSE06 single point in VASP, 4 runs (164 atoms): 1,487 to 2,239 s each on 16 vCPUs (AMD EPYC)."]}